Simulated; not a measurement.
{"formula": "CeCo3B2", "space_group": "P6/mmm", "property": "relaxed structure and ground state", "method": {"name": "r²SCAN+D4", "program": "dft", "in_general": "The crystal is relaxed with density functional theory in a plane-wave PAW code, using r²SCAN+D4, with spin. That is r²SCAN, a meta-GGA functional, with the D4 correction for dispersion forces. DFT starts from a learned potential's guess (PET-MAD or PET-OMat) where that lies near the starting structure, and from the starting structure too where the guess goes far. A few collinear magnetic orders are tried wherever a moment survives, and the relaxation keeps the starting symmetry unless such an order lowers it. All this is at 0 K, for perfectly ordered crystals, without zero-point energy, spin–orbit coupling or a Hubbard U. D4 adds an attraction between pairs of atoms, whose strength goes by their elements, their numbers of neighbours and their estimated charges, and a term for triples. For many elements the pairs' strength can change abruptly with the number of neighbours, which put steps of up to 40 meV per atom in the energies of their measured crystals as we scaled the cells. Such steps turned up with Be, Na, Mg, K, Ca, Cr, Mn, Fe, Co, Ni, Rb, Sr, Tc, Ru, Pd, In, Sn, Cs, Ba, Eu, Re, Os, Tl and Pb, though seldom with some of them. Smaller ones, of up to about 7 meV per atom, also turned up with some of the other elements, most often Mo and W.", "caveats": ["In our tests, without D4, r²SCAN made most magnetic metals' net moments too large, a few by over half. A weak moment can be several times too large, and even a large one may not be real.", "r²SCAN puts the magnetic metals Cr, Fe and Co too low in energy beside many of their compounds, so one that has been made can seem unstable, most of all where that element is among its competing phases. In our tests, the formation energies of CoSb, Co₂P, Zr₂Co, HfCo₂, FeGe, FeSi and Cr₃Si lay about 0.1 to 0.2 eV per atom above measured ones, but those of Pt's alloys with Cr or Fe (CrPt₃, FePt, FePt₃ and Fe₃Pt) lay about as far below."]}, "notes": ["r²SCAN leaves the 4f electron of trivalent Ce at the Fermi level, which can make an insulator a metal. A partly filled 4f shell has several states in r²SCAN, and a calculation can end in one that is up to 0.1 eV per atom above the lowest. r²SCAN puts the magnetic metals Cr, Fe and Co too low in energy beside many of their compounds, so one that has been made can seem unstable, most of all where that element is among its competing phases. In our tests, the formation energies of CoSb, Co₂P, Zr₂Co, HfCo₂, FeGe, FeSi and Cr₃Si lay about 0.1 to 0.2 eV per atom above measured ones, but those of Pt's alloys with Cr or Fe (CrPt₃, FePt, FePt₃ and Fe₃Pt) lay about as far below.", "In our tests, without D4, r²SCAN made most magnetic metals' net moments too large, a few by over half. A weak moment can be several times too large, and even a large one may not be real.", "The dispersion term of r²SCAN+D4 can change abruptly with an atom's number of neighbours. As we scaled measured crystals' cells, this put steps of up to 9 meV per atom in the energies of some with Co. We didn't check this crystal or its elements' references for such a step. One could make its cell and energy wrong."], "values": {"volume_Å3_per_atom": 10.87, "density_g_per_cm3": 8.62, "formation_energy_eV_per_atom": -0.414, "band_gap_eV": 0.0, "magnetic_order": "ferrimagnetic", "net_spin_moment_μB_per_formula_unit": 0.01, "largest_atomic_spin_moment_μB": 0.71}, "structure": {"cell": {"a": 5.107, "c": 2.888}, "sites": [["Ce", "1a", 0, 0, 0], ["Co", "3g", 0.5, 0, 0.5], ["B", "2c", "1/3", "2/3", 0]], "relaxed_in": "r²SCAN+D4", "starting_structure": "a measured one from the Crystallography Open Database", "before_relaxation": {"space_group": "P6/mmm", "cell": {"a": 5.061, "c": 3.038}, "sites": [["Ce", "1a", 0, 0, 0], ["Co", "3g", 0.5, 0, 0.5], ["B", "2c", "1/3", "2/3", 0]]}}, "measured": ["Measured at an unlisted temperature: a = 5.061 Å and c = 3.038 Å (Monatshefte für Chemie 104, 1623, 1973; COD 1510931). The relaxed volume is 3.2% smaller."], "notes_on_the_results": {"notes": ["Relaxed CeCo₃B₂: space group P6/mmm, 6 atoms in the primitive cell, 10.87 Å³ per atom, 8.62 g/cm³", "Neighbours: Ce has 2 Ce at 2.89 Å, 12 Co at 2.93 Å and 6 B at 2.95 Å. Co has 4 B at 2.06 Å, 4 Co at 2.55 Å and 4 Ce at 2.93 Å [2 more Co at 2.89 Å]. B has 6 Co at 2.06 Å and 3 Ce at 2.95 Å [BCo₆Ce₃ tricapped trigonal prism].", "Formation energy: −0.414 eV per atom, from fcc Ce (space group Fm-3m), ferromagnetic fcc Co (space group Fm-3m; r²SCAN+D4 puts this form 26 meV per atom lower than hcp Co) and α-rhombohedral B (space group R-3m).", "Magnetism: ferrimagnetic, with a net moment of 0.01 μB per formula unit (μ₀M = 0.001 T). Co spins are opposed in 2/3 of the Co–Co pairs at 2.55 Å and in none at 2.89 Å. The moments within atomic spheres, whose radii are about 0.4 of each atom's shortest bond and so grow with it, are Ce 0.52; Co 0.68 and −0.71 μB.", "This is the lowest state found from 14 collinear starts. On one structure close to the final one, rougher runs with fewer k-points give the states these energies in meV per Ce or Co atom, by the share of pairs that are opposed: this order (2/3 of Co–Co at 2.55 Å and 2/3 of Ce–Co at 2.93 Å), −9.1; Ce opposed to Co (none of Co–Co at 2.55 Å and all of Ce–Co at 2.93 Å), 0. With each relaxed and with the full k-points, this state lies 21 meV per Ce or Co atom below the state without moments.", "This order strains the crystal by up to 0.3%, which is averaged out in the structure above.", "Band gap (r²SCAN+D4): none, so it is a metal. The density of states at the Fermi level, averaged over about 0.1 eV, is 0.41 per eV per atom. Its spin polarisation is 39%, in favour of the spin of the positive moments."]}, "run_times": {"this_calculation": ["r²SCAN+D4 single point, 19 runs: from 5 s (6 atoms, 588 k-points, light settings) to 3.3 min (12 atoms, 294 k-points, spin-polarised, light settings) on 4 vCPUs, summing to 14 min.", "r²SCAN+D4 single point, 3 runs (spin-polarised): from 42 s (12 atoms, 288 k-points, light settings) to 3.3 min (12 atoms, 850 k-points) on 16 vCPUs, summing to 4.8 min.", "r²SCAN+D4 relaxation (6 atoms, 768 k-points, 7 steps): 24 s on 4 vCPUs (AMD EPYC).", "r²SCAN+D4 relaxation, 4 runs (spin-polarised): from 16 s (6 atoms, 832 k-points, 5 steps) to 2.7 min (12 atoms, 270 k-points, 8 steps) on 16 vCPUs, summing to 5.6 min.", "r²SCAN+D4 single point with band energies (6 atoms, 1,700 k-points, bands at 501 k-points, spin-polarised): 69 s on 16 vCPUs (Intel Xeon).", "Together these used 4.0 vCPU-hours."]}}